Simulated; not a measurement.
{"formula": "K4ScNp3O12", "space_group": "Im-3m", "property": "effective masses", "method": {"name": "r²SCAN without spin–orbit coupling or phonons, as the bare bands' conductivity masses, averaged over each edge's carriers at 300 K", "program": "The DFT code and BoltzTraP2 26.3.1"}, "notes": ["The distance to the next band is the least at one k-point, among the states within 0.1 eV of the edge.", "The masses are averaged over magnetic domains.", "The moments are held in their order, which a real crystal may have lost at 300 K. Another order, even of nearly the same energy, can halve or double a heavy mass.", "The calculated cell is nearly 8 copies of a smaller one. That folds the bands, so the next band can be the same one, brought from another wavevector.", "In reality an actinide's 5f bands are much changed by spin–orbit coupling and by correlation, which are left out, so the figures for any edge that is made of them are only a rough guide.", "The remaining notes are on the crystal's structure and ground state.", "A partly filled 5f shell has several states in r²SCAN, and a calculation can end in one that is up to 0.1 eV per atom above the lowest, with another gap and another ranking of the magnetic orders.", "The ground state's moments on neptunium are the spins alone, without the orbital moments that spin–orbit coupling brings. The real moments on neptunium, and their order, may be quite different, or they may vanish.", "r²SCAN puts the filled 5f levels of neptunium too high and the empty ones too low, so the real gap may be much wider than r²SCAN's, as it was by 1.5 to 2 eV in our tests of three dioxides.", "With spin–orbit coupling a gap in r²SCAN is usually too narrow, so it needn't be nearer the real one than the gap without.", "r²SCAN can choose the wrong magnetic order, or give one to a crystal that really has none."], "caution": "Some of these results are doubtful; see the notes after them.", "structure": {"cell": {"a": 8.409}, "sites": [["K", "8c", 0.25, 0.25, 0.25], ["Sc", "2a", 0, 0, 0], ["Np", "6b", 0, 0.5, 0.5], ["O", "12d", 0.25, 0, 0.5], ["O", "12e", 0.2585, 0, 0]], "relaxed_in": "r²SCAN", "starting_structure": "a calculated one from the Alexandria database"}, "values": {"electron_mass_mₑ": 3.2, "electron_density_of_states_mass_mₑ": 4.5, "effective_density_of_conduction_states_at_300_K_per_cm3": 2.4e+20, "distance_to_the_next_conduction_band_of_its_spin_eV": 0.0, "hole_mass_mₑ": 6.7, "hole_density_of_states_mass_mₑ": 5.1, "effective_density_of_valence_states_at_300_K_per_cm3": 2.9e+20, "distance_to_the_next_valence_band_of_its_spin_eV": 0.51}, "ground_state": {"method": "r²SCAN", "program": "dft", "energy_above_hull_meV_per_atom": 22, "magnetic_order": "antiferromagnetic", "kind_of_order_is_decided_in_this_method": false}, "notes_on_the_results": {"notes": ["Spin–orbit coupling, which is left out, takes much of r²SCAN's gap, so the real masses may be far from these, and even several times lighter.", "Two bands of one spin meet at the conduction bottom, to within 5 meV.", "The gap of these bands, 0.39 eV, is well under HSE06's, 2.48, so their edges may be other states than the real ones, or have other shapes.", "The remaining notes are on the crystal's structure and ground state.", "In its magnetic order, a distortion shifts atoms by up to 0.06 Å, which is averaged out in the structure that is given."], "on_the_method": {"known_error": "We have no test on magnets or on bands as narrow as its electrons' and holes', whose masses depend strongly on the functional, and whose real carriers often hop as small polarons."}}, "run_times": {"this_property": ["r²SCAN single point with band energies, 4 runs (40 atoms, 5×5×5 k-mesh, spin-polarised): from 61 s (bands at 18 k-points) to 8.9 min (bands at 320 k-points) on 16 vCPUs (Intel Xeon), summing to 21 min.", "BoltzTraP2, band interpolation and Boltzmann transport (40 atoms, 14 bands, 126 irreducible k-points): 7 s on 4 vCPUs (Intel Xeon).", "Together these used 5.7 vCPU-hours."]}}